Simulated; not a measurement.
{"formula": "In6GaBi2", "space_group": "Amm2", "property": "plasma frequency and Fermi velocity", "method": {"name": "r²SCAN+rVV10", "program": "The DFT code and BoltzTraP2 26.3.1", "known_error": "In our tests on 28 metals, its plasma frequencies missed the measured ones by 13% in the median and were mostly too high, most of all in the magnets Fe and FeSn, at 1.7 and 2.6 times the measured."}, "notes": ["BoltzTraP2 interpolated the bands from 948 irreducible k-points. The sums over the Fermi surface are at 300 K, without spin–orbit coupling. The plasma frequency is Drude's, unscreened. All electrons are taken to have one mean free path λ, which isn't calculated. Correlations that make electrons heavier are left out."], "values": {"plasma_frequency_eV": 5.34, "rms_fermi_velocity_1e5_m_per_s": 8.34, "resistivity_times_mean_free_path_1e-16_ohm_m2": 15.4, "lowest_plasma_frequency_eV": 5.19, "highest_plasma_frequency_eV": 5.47, "resistivity_times_mean_free_path_along_best_axis_1e-16_ohm_m2": 15.1, "resistivity_times_mean_free_path_along_worst_axis_1e-16_ohm_m2": 15.8}, "structure": {"cell": {"a": 4.331, "b": 15.819, "c": 7.216}, "sites": [["In", "2a", 0, 0, 0], ["In", "2b", 0.5, 0, 0.3139], ["In", "4d", 0, 0.1896, 0.4513], ["In", "4e", 0.5, 0.1119, 0.7262], ["Ga", "2a", 0, 0, 0.5869], ["Bi", "4e", 0.5, 0.1785, 0.1242]], "relaxed_in": "r²SCAN+rVV10", "starting_structure": "a calculated one from the Alexandria database"}, "ground_state": {"method": "r²SCAN+rVV10", "program": "dft", "energy_above_hull_meV_per_atom": 67, "magnetic_order": "none"}, "notes_on_the_results": {"notes": ["The plasma frequency is 5.47 eV along b, 5.35 along a and 5.19 along c, with a root mean square of 5.34. On their own k-mesh, these sums have 0.43 states per eV and atom at the Fermi level.", "The resistivity times λ is 15.1 × 10⁻¹⁶ Ω m² along a, 15.3 along b and 15.8 along c, with a harmonic mean of 15.4."]}, "run_times": {"this_property": ["r²SCAN+rVV10 single point with band energies, 7 runs (9 atoms, 192 k-points): from 13 s (bands at 65 k-points) to 56 s (bands at 948 k-points) on 16 vCPUs, summing to 3.5 min.", "BoltzTraP2, band interpolation and Boltzmann transport, 4 runs (9 atoms, 7 bands): from 12 s (65 irreducible k-points) to 16 s (948 irreducible k-points) on 4 vCPUs (AMD EPYC), summing to 60 s.", "Together these used 60 vCPU-minutes."]}}